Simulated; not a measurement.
{"formula": "Sc4OsGa3", "space_group": "P4/mmm", "property": "plasma frequency and Fermi velocity", "method": {"name": "r²SCAN", "program": "The DFT code and BoltzTraP2 26.3.1", "known_error": "In our tests on 28 metals, its plasma frequencies missed the measured ones by 13% in the median and were mostly too high, most of all in the magnets Fe and FeSn, at 1.7 and 2.6 times the measured."}, "notes": ["BoltzTraP2 interpolated the bands from 156 irreducible k-points. The sums over the Fermi surface are at 300 K, without spin–orbit coupling. The plasma frequency is Drude's, unscreened. All electrons are taken to have one mean free path λ, which isn't calculated. Correlations that make electrons heavier are left out."], "structure": {"cell": {"a": 3.296, "c": 13.341}, "sites": [["Sc", "2g", 0, 0, 0.1129], ["Sc", "2g", 0, 0, 0.3692], ["Os", "1c", 0.5, 0.5, 0], ["Ga", "1d", 0.5, 0.5, 0.5], ["Ga", "2h", 0.5, 0.5, 0.2388]], "relaxed_in": "r²SCAN", "starting_structure": "a calculated one from the Alexandria database"}, "values": {"plasma_frequency_eV": 3.34, "rms_fermi_velocity_1e5_m_per_s": 4.92, "resistivity_times_mean_free_path_1e-16_ohm_m2": 25.3, "lowest_plasma_frequency_eV": 3.18, "highest_plasma_frequency_eV": 3.42, "resistivity_times_mean_free_path_along_best_axis_1e-16_ohm_m2": 23.8, "resistivity_times_mean_free_path_along_worst_axis_1e-16_ohm_m2": 29.1}, "ground_state": {"method": "r²SCAN", "program": "dft", "energy_above_hull_meV_per_atom": 10, "magnetic_order": "none"}, "notes_on_the_results": {"notes": ["The plasma frequency is 3.42 eV in the ab plane and 3.18 along c, with a root mean square of 3.34. On their own k-mesh, these sums have 0.32 states per eV and atom at the Fermi level.", "The resistivity times λ is 23.8 × 10⁻¹⁶ Ω m² in the ab plane and 29.1 along c, with a harmonic mean of 25.3."]}, "run_times": {"this_property": ["r²SCAN single point with band energies, 2 runs (8 atoms, 288 k-points): 33 s (bands at 63 k-points) and 33 s (bands at 156 k-points) on 4 vCPUs (Intel Xeon).", "r²SCAN single point with band energies (8 atoms, 288 k-points, bands at 320 k-points): 19 s on 16 vCPUs (Intel Xeon).", "BoltzTraP2, band interpolation and Boltzmann transport, 2 runs (8 atoms, 6 bands): 5 s (63 irreducible k-points) and 5 s (156 irreducible k-points) on 4 vCPUs (AMD EPYC).", "Together these used 10 vCPU-minutes."]}}